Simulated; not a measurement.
{"series": "Ions by the loss of NtBu from M(NtBu)F3, in the gas", "what_changes": "the central atom, M", "about": "These values are gathered from the members' own records, and the series may have further members that aren't given here. A pair of members is compared in the methods that have both. The methods disagree on it if two put it in opposite orders, each by more than any stated margin, and it's otherwise too close to tell if one is within that margin. Signs are counted likewise. A percentage is null where the mean size is within the margin. Agreement between methods doesn't show that they're right.", "quantities": [{"quantity": "the threshold at 0 K of dissociative attachment, with the electron on what is lost, in eV", "methods_and_checks": ["A threshold is the least energy that an electron has to bring for the parts at rest, with no barrier or resonance calculated, and a negative one means that the step gives out energy. Single points in PySCF, in a triple-zeta basis with diffuse functions (quadruple zeta for CCSD(T)), on ωB97X-D3(BJ) structures, with a shared spin–orbit shift and, unless the value is vertical, zero-point energy. A member may never have been made. Each ion has the lowest form that any start reached. Other isomers weren't searched for, and may lie lower. Thresholds of attachment aren't checked against measurements."], "members": [{"member": "e⁻ + V(NtBu)F3 → VF3 + NtBu⁻", "ωB97M-V": 3.08, "PBE0-D3(BJ)": 3.31, "r²SCAN-D4": 3.91, "B2GP-PLYP-D3(BJ)": 4.5}, {"member": "e⁻ + Nb(NtBu)F3 → NbF3 + NtBu⁻", "note": "The singlet of NbF3 lies too close to its triplet to be sure of its spin.", "ωB97M-V": 5.23, "PBE0-D3(BJ)": 5.32, "r²SCAN-D4": 5.33, "B2GP-PLYP-D3(BJ)": 5.77}, {"member": "e⁻ + Ta(NtBu)F3 → TaF3 + NtBu⁻", "ωB97M-V": 5.43, "PBE0-D3(BJ)": 5.67, "r²SCAN-D4": 5.64, "B2GP-PLYP-D3(BJ)": 5.91}], "agreement": {"margin": 0.05, "all methods": {"on_each_member's_sign": {"agree": 3, "disagree": 0}, "on_each_pair's_order": {"agree": 3, "disagree": 0}}, "PBE0-D3(BJ) against ωB97M-V": {"on_each_member's_sign": {"agree": 3, "disagree": 0}, "on_each_pair's_order": {"agree": 3, "disagree": 0}, "mean_difference": 0.187, "mean_absolute_difference_as_percent_of_the_mean_size": 4.1, "mean_absolute_difference_in_changes_between_members_as_percent_of_their_mean_size": 6.4}, "r²SCAN-D4 against ωB97M-V": {"on_each_member's_sign": {"agree": 3, "disagree": 0}, "on_each_pair's_order": {"agree": 3, "disagree": 0}, "mean_difference": 0.38, "mean_absolute_difference_as_percent_of_the_mean_size": 8.3, "mean_absolute_difference_in_changes_between_members_as_percent_of_their_mean_size": 31.1}, "B2GP-PLYP-D3(BJ) against ωB97M-V": {"on_each_member's_sign": {"agree": 3, "disagree": 0}, "on_each_pair's_order": {"agree": 3, "disagree": 0}, "mean_difference": 0.813, "mean_absolute_difference_as_percent_of_the_mean_size": 17.8, "mean_absolute_difference_in_changes_between_members_as_percent_of_their_mean_size": 40.0}}}, {"quantity": "the threshold at 0 K of dissociative ionisation, in eV", "methods_and_checks": ["A threshold is the least energy that an electron has to bring for the parts at rest, with no barrier or resonance calculated, and a negative one means that the step gives out energy. Single points in PySCF, in a triple-zeta basis with diffuse functions (quadruple zeta for CCSD(T)), on ωB97X-D3(BJ) structures, with a shared spin–orbit shift and, unless the value is vertical, zero-point energy. A member may never have been made. Each ion has the lowest form that any start reached. Other isomers weren't searched for, and may lie lower. The check that follows covers only the members that are marked as within it. On 16 measured thresholds of dissociative ionisation (of halomethanes, three hydrides and three carbonyls), ωB97M-V is off by a mean of 0.25 eV (2.1%), which passes the limit of 3% that was set beforehand, as do its trends."], "members": [{"member": "e⁻ + V(NtBu)F3 → VF3⁺ + NtBu + 2 e⁻", "note": "The double hybrid lies 0.91 eV outside the other functionals' range for this value. Either side may be wrong, as where one determinant describes a species badly.", "ωB97M-V": 13.56, "PBE0-D3(BJ)": 13.62, "r²SCAN-D4": 13.84, "B2GP-PLYP-D3(BJ)": 14.76}, {"member": "e⁻ + Nb(NtBu)F3 → NbF3⁺ + NtBu + 2 e⁻", "ωB97M-V": 13.84, "PBE0-D3(BJ)": 13.86, "r²SCAN-D4": 13.8, "B2GP-PLYP-D3(BJ)": 14.31}, {"member": "e⁻ + Ta(NtBu)F3 → TaF3⁺ + NtBu + 2 e⁻", "ωB97M-V": 14.0, "PBE0-D3(BJ)": 13.97, "r²SCAN-D4": 13.9, "B2GP-PLYP-D3(BJ)": 14.34}], "agreement": {"margin": 0.05, "all methods": {"on_each_member's_sign": {"agree": 3, "disagree": 0}, "on_each_pair's_order": {"agree": 0, "disagree": 2, "too_close_to_tell": 1}}, "PBE0-D3(BJ) against ωB97M-V": {"on_each_member's_sign": {"agree": 3, "disagree": 0}, "on_each_pair's_order": {"agree": 3, "disagree": 0}, "mean_difference": 0.0167, "mean_absolute_difference_as_percent_of_the_mean_size": 0.3, "mean_absolute_difference_in_changes_between_members_as_percent_of_their_mean_size": 20.5}, "r²SCAN-D4 against ωB97M-V": {"on_each_member's_sign": {"agree": 3, "disagree": 0}, "on_each_pair's_order": {"agree": 2, "disagree": 0, "too_close_to_tell": 1}, "mean_difference": 0.0467, "mean_absolute_difference_as_percent_of_the_mean_size": 1.0, "mean_absolute_difference_in_changes_between_members_as_percent_of_their_mean_size": 86.4}, "B2GP-PLYP-D3(BJ) against ωB97M-V": {"on_each_member's_sign": {"agree": 3, "disagree": 0}, "on_each_pair's_order": {"agree": 0, "disagree": 2, "too_close_to_tell": 1}, "mean_difference": 0.67, "mean_absolute_difference_as_percent_of_the_mean_size": 4.9, "mean_absolute_difference_in_changes_between_members_as_percent_of_their_mean_size": 195.5}}}, {"quantity": "the threshold at 0 K of dissociative attachment, with the electron on what remains, in eV", "methods_and_checks": ["A threshold is the least energy that an electron has to bring for the parts at rest, with no barrier or resonance calculated, and a negative one means that the step gives out energy. Single points in PySCF, in a triple-zeta basis with diffuse functions (quadruple zeta for CCSD(T)), on ωB97X-D3(BJ) structures, with a shared spin–orbit shift and, unless the value is vertical, zero-point energy. A member may never have been made. Each ion has the lowest form that any start reached. Other isomers weren't searched for, and may lie lower. Thresholds of attachment aren't checked against measurements."], "members": [{"member": "e⁻ + V(NtBu)F3 → VF3⁻ + NtBu", "ωB97M-V": 1.56, "PBE0-D3(BJ)": 1.77, "r²SCAN-D4": 2.67, "B2GP-PLYP-D3(BJ)": 2.96}, {"member": "e⁻ + Nb(NtBu)F3 → NbF3⁻ + NtBu", "note": "The methods disagree on the spin of NbF3⁻: the quartet is lower in PBE0-D3(BJ) and r²SCAN-D4, by up to 0.12 eV. The relaxed NbF3⁻ is taken as the doublet in every method.", "ωB97M-V": 4.45, "PBE0-D3(BJ)": 4.61, "r²SCAN-D4": 4.7, "B2GP-PLYP-D3(BJ)": 4.96}, {"member": "e⁻ + Ta(NtBu)F3 → TaF3⁻ + NtBu", "ωB97M-V": 5.02, "PBE0-D3(BJ)": 5.12, "r²SCAN-D4": 5.16, "B2GP-PLYP-D3(BJ)": 5.42}], "agreement": {"margin": 0.05, "all methods": {"on_each_member's_sign": {"agree": 3, "disagree": 0}, "on_each_pair's_order": {"agree": 3, "disagree": 0}}, "PBE0-D3(BJ) against ωB97M-V": {"on_each_member's_sign": {"agree": 3, "disagree": 0}, "on_each_pair's_order": {"agree": 3, "disagree": 0}, "mean_difference": 0.157, "mean_absolute_difference_as_percent_of_the_mean_size": 4.3, "mean_absolute_difference_in_changes_between_members_as_percent_of_their_mean_size": 3.2}, "r²SCAN-D4 against ωB97M-V": {"on_each_member's_sign": {"agree": 3, "disagree": 0}, "on_each_pair's_order": {"agree": 3, "disagree": 0}, "mean_difference": 0.5, "mean_absolute_difference_as_percent_of_the_mean_size": 13.6, "mean_absolute_difference_in_changes_between_members_as_percent_of_their_mean_size": 28.0}, "B2GP-PLYP-D3(BJ) against ωB97M-V": {"on_each_member's_sign": {"agree": 3, "disagree": 0}, "on_each_pair's_order": {"agree": 3, "disagree": 0}, "mean_difference": 0.77, "mean_absolute_difference_as_percent_of_the_mean_size": 20.9, "mean_absolute_difference_in_changes_between_members_as_percent_of_their_mean_size": 28.9}}}]}